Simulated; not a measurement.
{"formula": "Mg6AgSn", "space_group": "P-6m2", "property": "Mössbauer parameters", "of": {"nucleus": "119Sn"}, "method": {"name": "r²SCAN", "program": "dft", "known_error": "In our tests its isomer shifts missed 27 measured ones by 0.12 mm/s on average, and its splittings were typically a quarter off, and too large for tin(II)."}, "notes": ["The parameters are for atoms at rest. Velocities are for the γ ray of 23.87 keV. The splitting has the sign of eQVzz, for the excited level's tabulated quadrupole moment Q of −132 mb (Stone, IAEA, INDC(NDS)-0833, 2021).", "The isomer shift is against CaSnO₃ or SnO₂, from the density at the nucleus by a straight line that is fitted to the measured shifts of 27 sites. How well it ranks similar crystals hasn't been tested.", "Spin–orbit coupling is left out, which can move the gradients at and beside Sn. In our tests it moved some heavy elements' by next to nothing, and Bi's in Bi₂Se₃ by over half."], "values": {"sites": {"Sn": {"isomer_shift_mm_per_s": 2.18, "quadrupole_splitting_mm_per_s": -0.23, "Vzz_1e21_V_per_m2": 2.8, "asymmetry": 0, "Vzz_axis": "along c"}}}, "structure": {"cell": {"a": 6.21, "c": 5.038}, "sites": [["Mg", "3j", 0.5012, 0.4988, 0], ["Mg", "3k", 0.8377, 0.1623, 0.5], ["Ag", "1a", 0, 0, 0], ["Sn", "1d", "1/3", "2/3", 0.5]], "relaxed_in": "r²SCAN", "starting_structure": "a calculated one from the Alexandria database"}, "ground_state": {"method": "r²SCAN", "program": "dft", "energy_above_hull_meV_per_atom": 70, "magnetic_order": "none"}, "notes_on_the_results": {"notes": ["By Löwdin's projections, Sn's valence shell holds 1.83 s and 4.23 p electrons, of which the p orbital along the axis of Vzz holds 1.40 electrons, and the two across it 1.41 each on average. These counts move charge from anions to cations, so they compare only between sites with like neighbours, and to about 0.03 electron. In our tests an imbalance of under 0.2 electron followed the gradient poorly. In a few test crystals an s electron was worth about +3.6 mm/s of shift, and a p electron −0.4."]}, "run_times": {"this_property": ["r²SCAN single point with electric field gradients (8 atoms, 2,704 k-points): 9 s on 16 vCPUs (AMD EPYC).", "r²SCAN single point with electric field gradients (8 atoms, 1,300 k-points): 28 s on 4 vCPUs (Intel Xeon).", "r²SCAN single point (8 atoms, 640 k-points): 41 s on 4 vCPUs (Intel Xeon).", "Together these used 7.0 vCPU-minutes."]}}